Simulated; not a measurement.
{"formula": "Sr2NiSi", "space_group": "R3m", "property": "magnetic ground state among collinear orders", "method": {"name": "r²SCAN+rVV10", "program": "dft", "known_error": "On metals of V to Ni other than oxides and halides in our tests, it told rightly whether a magnet has a net moment or is an antiferromagnet in 82 of 96, made strong magnets' net moments 14% too large on average, and gave moments to 13 of 22 that have no magnetic order. Its competing phases and elements may have used any of our builds. Put on one zero, their energies agreed within 0.13 meV per atom in nine of ten, but about one magnetic run in fifty ended in another state."}, "notes": ["The moments are spins alone, and a site's is that within a sphere whose radius is about 0.4 of its atom's shortest bond.", "A label such as Sr1 counts that element's sites, in the structure's order."], "caution": "Some of these results are doubtful; see the notes after them.", "values": {"magnetic_order": "antiferromagnetic", "kind_of_order_is_decided_in_this_method": true, "net_moment_μB_per_formula_unit": 0.0, "site_moments_μB": {"Sr1": [0.01, -0.01], "Sr2": [0.01, -0.01], "Ni": [0.02, -0.02]}, "list_of_orders": [{"order": "the ground state's order (spins opposed in 2/3 of the Ni–Ni pairs at 4.11 Å)", "energy_meV_per_magnetic_atom": -3.2}, {"order": "parallel spins", "energy_meV_per_magnetic_atom": 0}]}, "structure": {"cell": {"a": 4.115, "c": 24.467}, "sites": [["Sr", "3a", 0, 0, 0], ["Sr", "3a", 0, 0, 0.1697], ["Ni", "3a", 0, 0, 0.4178], ["Si", "3a", 0, 0, 0.7517]], "relaxed_in": "r²SCAN+rVV10", "starting_structure": "a calculated one from the Alexandria database"}, "ground_state": {"method": "r²SCAN+rVV10", "program": "dft", "energy_above_hull_meV_per_atom": 59}, "notes_on_the_results": {"notes": ["By their coarse meshes of k-points, the list's energies can be several meV off.", "Spins are opposed in 2/3 of the Ni–Ni pairs at 4.11 Å. Each spin is spread over several atoms or lies between them. The spin density's absolute value adds up to 0.49 μB per formula unit, and the moments within atomic spheres, without their signs, to 0.05. The state that counts as parallel spins has a net moment of 0.23 μB per formula unit, though part of that state's own spin density is opposed, so that its absolute value adds up to 0.34. DFT often gives a metal weak moments that the real one lacks, so this one's may not be real.", "This is the lowest state found from eight collinear starts. The list's distances and energies, per Ni, are from rougher runs with fewer k-points, on the structure relaxed from parallel spins. With the two compared states relaxed and with the full k-points, this state lies 7.6 meV per Ni below parallel spins. The list leaves out the starts that lost their opposed spins, or that were compared only on other k-points.", "In its magnetic order, a distortion strains the crystal by up to 1.1% and shifts atoms by up to 0.05 Å, which is averaged out in the structure that is given."]}}